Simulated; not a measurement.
{"formula": "Ba3CePu2O9", "space_group": "P-3m1", "property": "relaxed structure and formation energy", "method": {"name": "r²SCAN", "program": "dft", "known_error": "On compounds of Pa to Cm in our tests, with or without rVV10, it missed over 50 measured formation enthalpies by 0.07 to 0.08 eV per atom and 147 volumes by 2.2% on average."}, "notes": ["A learned potential took the relaxation's first steps, and DFT finished it. No distortion of lower symmetry was looked for, except any that an order of spins or orbitals brings, so the crystal may be unstable against one.", "The values with spin–orbit coupling rest on a further run, with no atom moved and the spins started along c. All the others leave it out. With Pa to Cm we haven't tested the coupling's effect on the formation energy against measurement, and it can differ much between functionals and between programs.", "The hull is built from a list of measured and predicted phases of these elements, in the same method. Most of those were relaxed by a learned potential and then loosely by DFT, which in a few left the potential's cell as it was.", "In our tests the cohesive energies of Th to Cm missed by up to 1 eV per atom.", "The density takes Pu's mass number as 244.", "A label such as Ba1 counts that element's sites, in the structure's order.", "The formation energy is relative to bcc Ba, fcc Ce, distorted δ-Pu (not its usual form, antiferromagnetic in r²SCAN, unlike the real metal) and O₂ molecules.", "Our list of phases has no other structure of this formula, so none was compared.", "A partly filled 5f shell has several states in r²SCAN, and a calculation can end in one that is up to 0.1 eV per atom above the lowest, with another gap and another ranking of the magnetic orders.", "The moments on plutonium are the spins alone, without the orbital moment, which opposes the spin and is usually as large or larger. The real moments on plutonium, and their order, may be quite different, or they may vanish.", "Plutonium has no stable isotope, so this crystal is radioactive.", "r²SCAN can choose the wrong magnetic order, or give one to a crystal that really has none."], "values": {"formation_energy_eV_per_atom": -3.325, "energy_above_hull_meV_per_atom": 45, "cohesive_energy_eV_per_atom": 6.13, "band_gap_eV": 0.57, "gap_is_direct": false, "least_direct_gap_eV": 0.59, "density_g_per_cm3": 7.65, "volume_Å3_per_atom": 17.15, "magnetic_order": "antiferromagnetic", "kind_of_order_is_decided_in_this_method": true, "net_moment_μB_per_formula_unit": 0.0, "formation_energy_with_spin_orbit_eV_per_atom": -3.358, "band_gap_with_spin_orbit_eV": 0.7, "dimensions_of_bonding": 3, "is_polar": false, "nearest_neighbours_Å": {"Pu–O": 2.19, "Ce–O": 2.23, "Ba–O": 3.1}, "neighbours": {"Ba1": "12 O (6 at 3.11 and 6 at 3.12 Å) [BaO₁₂ cuboctahedron]", "Ba2": "12 O (3 at 3.10, 6 at 3.12 and 3 at 3.14 Å) [BaO₁₂ cuboctahedron]", "Ce": "6 O at 2.23 Å [CeO₆ octahedron]", "Pu": "6 O (3 at 2.19 and 3 at 2.20 Å) [PuO₆ octahedron]", "O1": "2 Pu at 2.20 Å (180° apart) and 4 Ba (2 at 3.10 and 2 at 3.12 Å)", "O2": "1 Pu at 2.19 Å, 1 Ce at 2.23 Å and 4 Ba (1 at 3.11, 2 at 3.12 and 1 at 3.14 Å)"}, "shortest_distances_of_other_pairs_Å": {"Ba–Pu": 3.79, "Ba–Ce": 3.82}, "lowest_mixture_of_other_formulas": [{"formula": "Ba2CePuO6", "space_group": "P2_1/c", "share_of_atoms": 0.667, "formation_energy_eV_per_atom": -3.386, "structure_is_from": "Alexandria"}, {"formula": "BaPuO3", "space_group": "Pnma", "share_of_atoms": 0.333, "formation_energy_eV_per_atom": -3.34, "structure_is_from": "the Materials Project"}], "energy_above_that_mixture_meV_per_atom": 45}, "structure": {"cell": {"a": 6.238, "c": 7.632}, "sites": [["Ba", "1a", 0, 0, 0], ["Ba", "2d", "1/3", "2/3", 0.3313], ["Ce", "1b", 0, 0, 0.5], ["Pu", "2d", "1/3", "2/3", 0.8346], ["O", "3e", 0.5, 0, 0], ["O", "6i", 0.1677, 0.8323, 0.6692]], "relaxed_in": "r²SCAN", "before_relaxation": {"source": "a calculated one from the Alexandria database", "space_group": "P-3m1", "cell": {"a": 6.269, "c": 7.679}, "sites": [["Ba", "1a", 0, 0, 0], ["Ba", "2d", "1/3", "2/3", 0.3339], ["Ce", "1b", 0, 0, 0.5], ["Pu", "2d", "1/3", "2/3", 0.8358], ["O", "3e", 0.5, 0, 0], ["O", "6i", 0.1689, 0.8311, 0.67]]}}, "notes_on_the_results": {"notes": ["Through its 12 O, Ba1 shares faces with 6 Ba, 2 Ce and 6 Pu, and corners with 12 Ba. Through its 12 O, Ba2 shares faces with 6 Ba, 3 Ce and 5 Pu, and corners with 12 Ba. Through its 6 O, Ce shares faces with 8 Ba, and corners with 6 Pu. Through its 6 O, Pu shares faces with 8 Ba, and corners with 3 Ce and 3 Pu (Pu–O–Pu 180°).", "The band gap is indirect, from K to L. The least direct gap lies at K. r²SCAN puts the filled 5f levels of plutonium too high and the empty ones too low, so the real gap may be much wider than r²SCAN's, as it was by 1.5 to 2 eV in our tests of three dioxides.", "Spin–orbit coupling changes the gap by at most a third, and on average narrows the direct gaps by under a third of the least one, so the bands are taken not to be inverted by it."]}, "run_times": {"relaxation_and_ground_state": ["The learned potential PET-OMat, first guess at the structure, which DFT may not use (15 atoms): 11 s on 4 vCPUs (Intel Xeon).", "r²SCAN single point, 6 runs (15 atoms, spin-polarised): from 21 s to 3.8 min (both of those: 100 k-points, light settings) on 4 vCPUs, summing to 12 min.", "r²SCAN single point, 6 runs (30 atoms, spin-polarised, light settings): from 33 s (50 k-points) to 94 s (72 k-points) on 16 vCPUs, summing to 6.5 min.", "r²SCAN relaxation (15 atoms, 100 k-points, spin-polarised, 6 steps): 99 s on 16 vCPUs (Intel Xeon).", "r²SCAN single point with band energies, 2 runs (15 atoms, 144 k-points, spin-polarised): 77 s (bands at 41 k-points) and 1.8 min (bands at 85 k-points) on 16 vCPUs (Intel Xeon).", "r²SCAN single point with band energies (15 atoms, 4×4×4 k-mesh, bands at 10 k-points, spin-polarised): 69 s on 4 vCPUs (AMD EPYC).", "r²SCAN+SOC single point with band energies, 2 runs (15 atoms, 4×4×4 k-mesh): 89 s (bands at 10 k-points) and 5.7 min (with a search for the band edges over many further k-points) on 16 vCPUs (AMD EPYC).", "Together these used 5.8 vCPU-hours."]}}